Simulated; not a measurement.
{"formula": "YbAsO4", "space_group": "I4_1/amd", "property": "relaxed structure and formation energy", "method": {"name": "r²SCAN", "program": "our DFT code", "known_error": "On oxides and halides in our tests, it missed measured formation enthalpies by 0.07 eV per atom and volumes by 1% on average."}, "notes": ["A learned potential took the relaxation's first steps, and DFT finished it. No distortion of lower symmetry was looked for, except any that an order of spins or orbitals brings, so the crystal may be unstable against one.", "The values with spin–orbit coupling rest on a further run, with no atom moved and the spins started along c. All the others leave it out. In our tests on six compounds, our DFT code and VASP differed by 0.01 eV per atom on average in the coupling's effect on the formation energy.", "The hull is built from a list of measured and predicted phases of these elements, in the same method. Most of those were relaxed by a learned potential and then loosely by DFT, which in a few left the potential's cell as it was.", "The formation energy is relative to fcc Yb, black As (not its usual form) and O₂ molecules.", "r²SCAN binds trivalent Yb too weakly, by about 0.6 eV for each Yb atom beyond its usual error, and divalent YbCl₂ by 0.4, in our tests against measurement. It also puts Yb's filled 4f levels too high, which narrows the gap of a compound of divalent Yb or closes it.", "Its gap is called direct or indirect in the zone of the magnetic cell, which is twice as large as the crystal's primitive cell and folds its bands.", "Beside the open 4f shell of trivalent Ce, Eu or Yb, the gap in r²SCAN usually opens at the 4f levels, and was 4 to 8 times too narrow in our tests on five oxides.", "With spin–orbit coupling a gap in r²SCAN is usually too narrow, so it needn't be nearer the real one than the gap without.", "r²SCAN can choose the wrong magnetic order, or give one to a crystal that really has none."], "caution": "Some of these results are doubtful; see the notes after them.", "values": {"formation_energy_eV_per_atom": -2.402, "energy_above_hull_meV_per_atom": 0, "cohesive_energy_eV_per_atom": 5.11, "band_gap_eV": 0.95, "gap_is_direct": true, "least_direct_gap_eV": 0.95, "density_g_per_cm3": 6.8, "volume_Å3_per_atom": 12.69, "magnetic_order": "antiferromagnetic", "kind_of_order_is_decided_in_this_method": false, "net_moment_μB_per_formula_unit": 0.0, "formation_energy_with_spin_orbit_eV_per_atom": -2.421, "band_gap_with_spin_orbit_eV": 0.75, "dimensions_of_bonding": 3, "is_polar": false, "nearest_neighbours_Å": {"As–O": 1.69, "Yb–O": 2.26}, "neighbours": {"Yb": "8 O (4 at 2.26 and 4 at 2.39 Å)", "As": "4 O at 1.69 Å [AsO₄ tetrahedron, angles 98 to 115°]", "O": "1 As at 1.69 Å and 2 Yb at 2.26 and 2.39 Å"}, "shortest_distances_of_other_pairs_Å": {"Yb–Yb": 3.83}, "lowest_mixture_of_other_formulas": [{"formula": "YbAs2O6", "space_group": "P-31m", "share_of_atoms": 0.75, "formation_energy_eV_per_atom": -1.906, "structure_is_by_analogy": true}, {"formula": "Yb2O3", "space_group": "Ia-3", "share_of_atoms": 0.208, "formation_energy_eV_per_atom": -3.469, "structure_is_from": "the Materials Project"}, {"formula": "O2", "space_group": "C2/m", "share_of_atoms": 0.042, "formation_energy_eV_per_atom": -0.028, "structure_is_from": "the Materials Project"}], "energy_above_that_mixture_meV_per_atom": -248}, "measured": ["Measured at an unlisted temperature: a = 6.971 Å and c = 6.243 Å (Kang et al., Acta Crystallographica E, 2005; COD 2207683). The relaxed volume is 0.4% larger. In the measured cell, the relaxed fractional coordinates put every atom within 0.01 Å of its measured place.", "The measured highest Raman-active phonon that isn't an LO mode is 903 cm⁻¹, the highest Raman-active mode, at room temperature, by Raman scattering, on a single crystal (Barros de Oliveira, thesis, 2012).", "Measured: volume 12.64 Å³/atom (293 K, diffraction)."], "structure": {"origin_choice": 2, "cell": {"a": 6.985, "c": 6.245}, "sites": [["Yb", "4a", 0, 0.75, 0.125], ["As", "4b", 0, 0.25, 0.375], ["O", "16h", 0, 0.0676, 0.198]], "relaxed_in": "r²SCAN", "before_relaxation": {"source": "a measured one from the Crystallography Open Database", "space_group": "I4_1/amd", "origin_choice": 2, "cell": {"a": 6.971, "c": 6.243}, "sites": [["Yb", "4a", 0, 0.75, 0.125], ["As", "4b", 0, 0.25, 0.375], ["O", "16h", 0, 0.0671, 0.199]]}}, "notes_on_the_results": {"notes": ["Through its 8 O, Yb shares edges with 4 Yb and 2 As, and corners with 4 As. Through its 4 O, As shares edges with 2 Yb, and corners with 4 Yb.", "Another structure of this formula, one built by analogy with a form of NdAsO₄, in space group I4_1/a, is level with the crystal, and its volume is about 11% smaller.", "The relaxed crystal is itself among the listed phases, one from the Materials Project, and the Materials Project or the COD lists a sample in its space group.", "The magnetic order is undecided, since the states that were compared may fill their orbitals differently."]}, "run_times": {"relaxation_and_ground_state": ["Our DFT code, r²SCAN single point, 10 runs: from 5 s (12 atoms, 5×5×5 k-mesh, light settings) to 5.8 min (24 atoms, 54 k-points, spin-polarised, light settings) on 4 vCPUs (AMD EPYC), summing to 9.6 min.", "Our DFT code, r²SCAN single point, 9 runs (spin-polarised): from 21 s (24 atoms, 108 k-points, light settings) to 26 min (48 atoms, 4×4×4 k-mesh) on 16 vCPUs (AMD EPYC), summing to 54 min.", "Our DFT code, r²SCAN relaxation (12 atoms, 5×5×5 k-mesh, spin-polarised, 10 steps): 50 s on 16 vCPUs (AMD EPYC).", "Our DFT code, r²SCAN relaxation, 4 runs (spin-polarised): from 7.4 min (24 atoms, 144 k-points, 6 steps) to 14 min (48 atoms, 4×4×4 k-mesh, 5 steps) on 32 vCPUs (AMD EPYC), summing to 42 min.", "Our DFT code, r²SCAN relaxation, with its SCF unconverged, 2 runs (spin-polarised): 4.1 min (24 atoms, 128 k-points) and 5.6 min (48 atoms, 4×4×4 k-mesh) on 16 vCPUs (AMD EPYC).", "Our DFT code, r²SCAN single point with band energies, 3 runs (24 atoms, spin-polarised): from 74 s (48 k-points, bands at 17 k-points) to 3.4 min (128 k-points, bands at 150 k-points) on 16 vCPUs (AMD EPYC), summing to 7.5 min.", "Our DFT code, r²SCAN+SOC single point with band energies, 2 runs (24 atoms, 48 k-points): 23 min (bands at 17 k-points) and 42 min (with a search for the band edges over many further k-points) on 16 vCPUs (AMD EPYC).", "Together these used 60 vCPU-hours."]}}